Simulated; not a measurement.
{"formula": "Y12Co5Sb", "space_group": "Immm", "property": "orbital make-up of the electronic states", "method": {"name": "r²SCAN, with Löwdin's projections of the states", "program": "our DFT code", "known_error": "In our tests on 61 crystals, our DFT code and VASP agreed within 0.05 eV on a centre and 1 point on a share nine times in ten, but another choice of orbitals often changes a share by 10 to 60% of itself, and typically moves a centre by 0.1 eV, or by 0.3 for an early metal's d and 0.7 for a metal's p."}, "notes": ["Our DFT code projects the states on free atoms' orbitals, made orthogonal by Löwdin's method, and our own script averages over energy, so counts and shares are approximate.", "A shell's centre is the mean energy of the middle 80% of its filled states, over all its element's atoms, and its marks are the means around their 10% and 90% points. Its count includes its share of the bonds, so a formally empty shell has one too.", "Energies are from the Fermi level, and states are counted down to −12 eV, or −17 for Y 4d, Sb 5s and Sb 5p. A shell may have gaps between its marks, so its centre is a mean and needn't be a level. Weight in a distant band can pull a mark far out, and the centre too.", "Densities of states are of both spins, and are converged to about 5%, except beside narrow peaks and in dips. Those at the Fermi level are averaged over about 0.1 eV, so beside a steep edge they take in its tail.", "The rest of the states lies in shells that aren't named, such as most elements' outer s, or in no orbital, as between the atoms. Most metals' empty p shells aren't projected on, so their neighbours' counts and shares take in part of that weight.", "The d shell of Y is wide enough to take in part of the neighbours' states, so its weight in the filled states and at the Fermi level can be too high.", "These states are calculated without spin–orbit coupling, which would split Sb 5p.", "The remaining notes are on the crystal's structure and ground state.", "r²SCAN can give a metal moments that are too large, or that the real one lacks, and can choose the wrong order."], "caution": "The crystal's structure or ground state is in some doubt; see the notes after the results.", "values": {"filled_shells": {"Y 4d": {"electrons_per_atom": 2.1, "centre_eV": -1.55, "lower_mark_eV": -3.3, "upper_mark_eV": -0.4}, "Co 3d": {"electrons_per_atom": 7.9, "centre_eV": -1.89, "lower_mark_eV": -3.0, "upper_mark_eV": -0.8}, "Sb 5s": {"electrons_per_atom": 1.6, "centre_eV": -9.85, "lower_mark_eV": -9.9, "upper_mark_eV": -8.6}, "Sb 5p": {"electrons_per_atom": 3.9, "centre_eV": -3.11, "lower_mark_eV": -4.0, "upper_mark_eV": -1.4}}, "states_at_the_fermi_level_per_eV_per_atom": 0.54, "mean_states_per_eV_per_atom_in_ranges_from_the_fermi_level": {"−1.5 to 0 eV": 1.06, "−0.3 to 0 eV": 0.53, "0 to 0.3 eV": 0.66, "0 to 1.5 eV": 1.12}, "shares_at_the_fermi_level_percent": {"Y 4d": 61, "Co 3d": 21, "Sb 5p": 1, "the rest": 16}, "states_at_the_fermi_level_per_eV_per_atom_of_its_element": {"Y 4d": 0.49, "Co 3d": 0.41, "Sb 5s": 0.011, "Sb 5p": 0.13}}, "structure": {"cell": {"a": 9.442, "b": 9.561, "c": 9.92}, "sites": [["Y", "8l", 0, 0.198, 0.2104], ["Y", "8m", 0.3052, 0, 0.3131], ["Y", "8n", 0.2878, 0.1821, 0], ["Co", "2a", 0, 0, 0], ["Co", "4g", 0, 0.3822, 0], ["Co", "4j", 0.5, 0, 0.109], ["Sb", "2c", 0.5, 0.5, 0]], "relaxed_in": "r²SCAN", "starting_structure": "a calculated one from the Alexandria database"}, "ground_state": {"method": "r²SCAN", "program": "our DFT code", "energy_above_hull_meV_per_atom": 0, "magnetic_order": "antiferromagnetic", "kind_of_order_is_decided_in_this_method": false}, "notes_on_the_results": {"notes": ["Within 1.5 eV of the Fermi level the density of states, per eV and atom and averaged over about 0.1 eV, is highest (1.59) at +1.15 eV. Within 1.5 eV of the Fermi level it is lowest (0.46) at −0.10 eV.", "The remaining notes are on the crystal's structure and ground state.", "The magnetic order is undecided, since the lowest states are too close to rank with confidence."]}, "run_times": {"this_property": ["Our DFT code, r²SCAN single point with density of states (36 atoms, 4×4×4 k-mesh, 7×7×7 k-mesh for the density of states, spin-polarised): 14 min on 16 vCPUs (AMD EPYC)."]}}